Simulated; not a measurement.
{"formula": "Li2CdSiO4", "space_group": "Pmn2_1", "property": "dielectric response", "method": {"name": "r²SCAN perturbation theory, at 0 K", "program": "dft", "known_error": "In our tests against measurements, in r²SCAN, electronic permittivities of main-group and closed-shell compounds were typically 4% too high (65 crystals), and static ones under 20 were 4% off (85, mostly measured at room temperature)."}, "notes": ["The indices and the reflectance, at normal incidence, hold well below the gap and above the vibrations, and the polarisability is by Clausius and Mossotti's relation. A single permittivity is a mean over directions, and the single index and the reflectance follow from the mean electronic permittivity. The principal indices are listed lowest first, and the birefringence is their spread.", "Tensors have x along a and y in the plane of a and b, and a Born tensor is that of the atom at its site's listed position, with a row for each direction of the field. An element's sites are numbered in the structure's order.", "The listed frequencies are harmonic, at Γ and transverse, with each degenerate set given once. Stability away from Γ wasn't calculated.", "The static permittivity is for a cell that keeps its shape, so it leaves out any part from a piezoelectric strain.", "The remaining notes are on the crystal's structure and ground state.", "The gap in r²SCAN is typically 20 to 30% too narrow, by our tests."], "structure": {"cell": {"a": 6.505, "b": 5.323, "c": 5.043}, "sites": [["Li", "4b", 0.2495, 0.1703, 0], ["Cd", "2a", 0, 0.3226, 0.4962], ["Si", "2a", 0, 0.6871, 0.0071], ["O", "2a", 0, 0.3854, 0.9329], ["O", "2a", 0, 0.7112, 0.3305], ["O", "4b", 0.2024, 0.8272, 0.8831]], "relaxed_in": "r²SCAN", "starting_structure": "a calculated one from the Materials Cloud three-dimensional crystals database, as copied in the data set Massive Atomic Diversity"}, "values": {"static_permittivity": 6.94, "electronic_permittivity": 3.05, "ionic_permittivity": 3.89, "refractive_index": 1.75, "principal_refractive_indices": [1.705, 1.758, 1.774], "birefringence": 0.069, "reflectance_below_the_gap": 0.074, "electronic_polarisability_Å3_per_formula_unit": 8.46, "static_permittivity_tensor": [[6.87, 0, 0], [0, 6.5, 0], [0, 0, 7.45]], "electronic_permittivity_tensor": [[3.15, 0, 0], [0, 2.91, 0], [0, 0, 3.09]], "born_charges_e": [{"site": "Li", "mean": 1.03, "tensor": [[0.97, 0.01, -0.01], [0.04, 1.1, 0.02], [-0.01, -0.06, 1.04]]}, {"site": "Cd", "mean": 2.24, "tensor": [[2.4, 0, 0], [0, 1.97, 0], [0, -0.14, 2.35]]}, {"site": "Si", "mean": 2.9, "tensor": [[3.23, 0, 0], [0, 2.57, -0.15], [0, 0.4, 2.89]]}, {"site": "O1", "mean": -1.8, "tensor": [[-1.44, 0, 0], [0, -1.96, -0.22], [0, -0.37, -1.99]]}, {"site": "O2", "mean": -1.79, "tensor": [[-1.42, 0, 0], [0, -1.64, 0.15], [0, -0.01, -2.3]]}, {"site": "O3", "mean": -1.81, "tensor": [[-2.35, -0.24, 0.22], [-0.17, -1.57, 0.19], [0.15, 0.08, -1.51]]}], "infrared_active_frequencies_cm-1": [89, 103, 158, 161, 169, 205, 233, 293, 319, 323, 359, 386, 406, 410, 427, 428, 435, 435, 453, 472, 478, 483, 498, 511, 514, 519, 564, 573, 816, 825, 864, 878, 881, 893, 932], "permittivity_that_each_adds": [0.0, 0.0, 0.38, 0.36, 0.5, 0.11, 0.04, 0.0, 0.04, 0.0, 0.05, 0.06, 0.28, 0.22, 0.1, 0.03, 0.16, 0.0, 0.15, 0.0, 0.11, 0.4, 0.0, 0.14, 0.12, 0.09, 0.01, 0.01, 0.0, 0.01, 0.07, 0.06, 0.23, 0.1, 0.05], "other_optical_frequencies_cm-1": [79, 182, 258, 325, 383, 392, 442, 465, 534, 908], "highest_polar_longitudinal_frequency_cm-1": 988}, "ground_state": {"method": "r²SCAN", "program": "dft", "energy_above_hull_meV_per_atom": 0, "magnetic_order": "none"}, "notes_on_the_results": {"notes": ["Of the 3.89 that the ions add to the mean permittivity, 0.50 comes from the vibration at 169 cm⁻¹ (kinetic energy 41% Cd, 39% O and 14% Si), 0.40 from that at 483 cm⁻¹ (80% Li and 19% O) and 0.38 from that at 158 cm⁻¹ (42% Cd, 37% O and 17% Si). The polar vibrations' mean frequency, weighted by what each adds and taken over inverse squares, is 253 cm⁻¹.", "The lowest optical vibration's kinetic energy is 81% Cd and 15% O, and the highest one's 59% O and 40% Si."]}, "run_times": {"this_property": ["r²SCAN DFPT Γ-point phonons, permittivity and Born charges with their ground state (16 atoms, 72 k-points, further k-points of its own for the field's response): 25 s on 16 vCPUs (AMD EPYC)."]}}